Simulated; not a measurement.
{"formula": "CaMgSiO4", "space_group": "Pnma", "property": "vacancy", "of": {"defect": "O vacancy", "site": ["O", "4c", 0.4232, 0.25, 0.2469], "charge": 0}, "method": {"name": "r²SCAN supercell, relaxed in a fixed cell", "program": "dft", "known_error": "In 25 pure metals the vacancy's energy was 0.3 eV from the measured one on average and up to 1.1 eV off, and O's in twelve oxides 0.8 eV and up to 1.9; no alloy or metallic compound was checked, and of magnetic compounds only two oxides, whose O vacancies were 0.3 and 0.9 eV too high."}, "notes": ["It is in a supercell of 112 atoms that repeats every 11.5 Å.", "In the compound the chemical potential of O is at most its element's, and wherever it is lower, the vacancy costs less by as much.", "Only the neutral defect was calculated, though in a crystal with a gap a charged one may cost less.", "An element's sites are numbered in the order in which the structure lists them.", "The remaining notes are on the crystal's structure and ground state.", "The gap in r²SCAN is typically 20 to 30% too narrow, by our tests."], "caution": "The crystal's structure or ground state is in some doubt; see the notes after the results.", "values": {"formation_energy_with_its_atom_put_in_its_element_eV": 6.24, "the_same_with_no_atom_moved_eV": 6.54, "element_as": "O₂ molecules", "change_of_net_moment_muB": 0.0}, "structure": {"cell": {"a": 11.091, "b": 6.366, "c": 4.815}, "sites": [["Ca", "4c", 0.2236, 0.25, 0.4777], ["Mg", "4a", 0, 0, 0], ["Si", "4c", 0.4194, 0.25, 0.911], ["O", "4c", 0.0518, 0.25, 0.7476], ["O", "4c", 0.4232, 0.25, 0.2469], ["O", "8d", 0.1469, 0.5448, 0.2723]], "relaxed_in": "r²SCAN", "starting_structure": "a measured one from the Crystallography Open Database"}, "ground_state": {"method": "r²SCAN", "program": "dft", "energy_above_hull_meV_per_atom": 0, "magnetic_order": "none"}, "notes_on_the_results": {"notes": ["Of the sites that DFT relaxed, the cheapest is O2.", "Relaxing moves the nearest atom, Si, by 0.14 Å inwards.", "The crystal's gap in r²SCAN is 5.46 eV, and the vacancy leaves 2.0 electrons in it, about 2.1 eV above the valence band.", "A learned potential (PET-OMat) gave DFT its first guesses, and found no other low minimum by pushing the atoms around this vacancy. Also relaxed: O3, 0.12 eV higher (its largest move is Si's 0.18 Å and its highest filled level lies about 2.3 eV above the valence band); O1, 0.23 eV higher (its largest move is Si's 0.15 Å and its highest filled level lies about 2.3 eV above the valence band).", "The remaining notes are on the crystal's structure and ground state.", "Learned potentials relaxed some other structures of this formula and put them higher, and DFT didn't calculate them, so one may still be lower."]}, "run_times": {"this_property": ["The learned potential PET-OMat, relaxations of a supercell with a vacancy (111 atoms, 3 defect positions): 1.9 min on 16 vCPUs (AMD EPYC).", "r²SCAN relaxation in a fixed cell, 4 runs (4 k-points): from 46 s (111 atoms, 5 steps) to 99 s (111 atoms, 6 steps) on 4 vCPUs, summing to 4.8 min.", "r²SCAN single point, 12 runs: from 19 s (28 atoms, 16 k-points) to 3.8 min (111 atoms, 16 k-points) on 4 vCPUs, summing to 20 min.", "r²SCAN single point (111 atoms, 4 k-points, spin-polarised): 4 s on one H100 GPU.", "Together these used 2.2 vCPU-hours and 4 s of an H100.", "Its runs, timed or not, include those on the perfect crystal, but not any shared ones behind its element's energy."]}}